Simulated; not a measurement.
{"formula": "SrLaAsSe", "space_group": "R3m", "property": "doping limits", "method": {"name": "r²SCAN+rVV10 supercells of the charged native defects, at one k-point, corrected for their size, and set against HSE06's band edges", "program": "VASP 6.6.1, with our DFT code for the band edges and the permittivity, and pydefect 0.10.1 for the correction", "known_error": "Where two crystals' limits differed by 0.75 eV or more, the one with the lower value had reached the higher measured carrier density in 26 of 26 p-type pairs, mostly against three oxides, and 36 of 47 n-type ones, and in wide gaps the limits can be too hopeful by 0.7 eV or more."}, "notes": ["The limits are from vacancies of Sr, La, As and Se; interstitial Sr, La, As and Se; the antisites Se on As, Se on Sr, Se on La, As on Sr, As on La, Sr on Se, Sr on As, La on Se, La on As, La on Sr, As on Se and Sr on La. Net charges are in brackets, with any spin. With its electrons paired, each is taken at its usual charges, or, if it has none, at growing charges of both signs, up to one that is too great for it, and beyond 4 only as far as its ions' full charges lead. Unpaired electrons are tried where one of those states has a level for them. A listed state needn't be the defect's stable one anywhere in the gap, and at a high charge may include carriers that the host traps beside it. The supercell has 48 atoms, and its images lie 11.7 Å apart. There, at one mean-value k-point, away from Γ, VASP relaxed 161 defect structures with PBEsol, and then, with r²SCAN+rVV10, each defect's best at each charge that it held. A relaxation stops, often at its first step in the second functional, once it is predicted to gain under 4 meV more in the first or 8 meV in the second, and that gain is counted. One that runs out of steps may have up to 50 meV left. The size correction (after Kumagai and Oba) uses a static permittivity of 14.8 to 19.6 by axis.", "A limit is the Fermi level at which the first of these native defects costs nothing, and says nothing of whether a dopant dissolves or is shallow.", "The remaining notes are on the crystal's structure and ground state.", "The gap in r²SCAN+rVV10 is typically 20 to 30% too narrow, by our tests."], "caution": "Some of these results are doubtful; see the notes after them.", "values": {"host_band_gap_eV": 1.36, "p_type_limit_above_valence_band_eV": 0.48, "n_type_limit_below_conduction_band_eV": -0.05, "growth_for_these_limits": "the best for each doping"}, "structure": {"cell": {"a": 4.402, "c": 21.583}, "sites": [["Sr", "3a", 0, 0, 0], ["La", "3a", 0, 0, 0.4933], ["As", "3a", 0, 0, 0.753], ["Se", "3a", 0, 0, 0.2456]], "relaxed_in": "r²SCAN+rVV10", "starting_structure": "a calculated one from the Alexandria database"}, "ground_state": {"method": "r²SCAN+rVV10", "program": "our DFT code", "energy_above_hull_meV_per_atom": 65, "magnetic_order": "none"}, "notes_on_the_results": {"notes": ["Aligned by the mean electrostatic potential, HSE06's valence-band top lies 0.18 eV below r²SCAN+rVV10's, and its conduction-band bottom 0.08 eV above r²SCAN+rVV10's, whose gap is 1.10 eV with the supercell's settings. The chemical potentials are bounded by the crystal's competing phases, calculated in our DFT code with r²SCAN+rVV10 at 0 K. Any lower form of its own formula is ignored. These energies put the crystal 65 meV per atom above its competing phases of other formulas, so it is taken as level with them, which narrows the chemical potentials' range or fixes them. No growth is in equilibrium with so unstable a crystal. Its own atoms' chemical potentials are on average 0.07 eV higher than those that are used, and one element's may be many times that, which could shift a limit either way.", "p-type limit: 0.48 eV, counted from the valence-band top into the gap. With the Fermi level there, La on Sr (+) costs nothing. This is with chemical potentials, counted from the elements at 0 K, of −2.23 eV for Sr, −3.31 eV for La, −0.36 eV for As and −2.54 eV for Se, in equilibrium with solid LaAs from the Materials Project, solid SrSe from the Materials Project, solid SrAs from the Materials Project and solid Sr₃As₄ from the Materials Project.", "In that growth, with the Fermi level at the valence-band top, the formation energies, in the order in which the donors would pin it, are −0.48 eV for La on Sr (+), −0.33 eV for Se on As (+), 0.40 eV for the Se vacancy (2+), 0.69 eV for interstitial As (3+), 0.89 eV for the As vacancy (3+), 0.99 eV for interstitial As (2+, spin 1/2), 1.16 eV for the As vacancy (2+, spin 1/2), 1.53 eV for As on La (2+), 3.10 eV for Sr on Se (4+), 4.10 eV for La on Se (5+), 4.17 eV for Sr on As (5+), 5.60 eV for La on As (6+), 3.87 eV for Sr on As (4+, spin 1/2), 4.04 eV for La on Se (4+, spin 1/2), 5.14 eV for La on As (5+, spin 1/2), 3.12 eV for interstitial La (3+), 1.04 eV for As on Sr (+), 3.23 eV for Sr on Se (3+, spin 1/2), 1.09 eV for the Se vacancy (+, spin 1/2), 2.69 eV for interstitial Sr (2+), 5.38 eV for La on As (4+, spin 1), 1.43 eV for As on La (+, spin 1/2), 1.50 eV for interstitial As (+), 4.61 eV for Sr on As (3+), 4.69 eV for La on Se (3+), 3.69 eV for Se on Sr (2+), 5.86 eV for La on As (3+, spin 3/2), 4.22 eV for interstitial La (2+, spin 1/2), 4.37 eV for Sr on Se (2+), 2.37 eV for the As vacancy (+), 5.32 eV for La on Se (2+, spin 3/2), 6.79 eV for La on As (2+, spin 1), 3.72 eV for Se on La (+), 4.08 eV for Se on Sr (+, spin 1/2), 6.44 eV for La on Se (+, spin 1) and 7.95 eV for La on As (+, spin 1/2). Where a defect costs more at a greater charge, by these energies it never takes that charge with the Fermi level in the gap. La on Sr (+) has 3 As at 3.04 Å and 3 Se at 3.15 Å, where Sr had 3 As at 3.15 Å and 3 Se at 3.17 Å.", "n-type limit: −0.05 eV, counted from the conduction-band bottom into the gap, and so inside the band. Only with the Fermi level there would As on Se (−) cost nothing. By HSE06's edges that is too near the edge to tell whether n-type doping is hindered. This is with chemical potentials, counted from the elements at 0 K, of −0.15 eV for Sr, −0.44 eV for La, −3.23 eV for As and −4.62 eV for Se, in equilibrium with solid LaAs from the Materials Project, solid SrSe from the Materials Project, solid La₆As₅Se from Alexandria and solid Sr₃LaAs₃ from Alexandria. The limit depends on how stable solid La₆As₅Se really is, for which only a predicted structure was used.", "In that growth, with the Fermi level at the conduction-band bottom, the formation energies, in the order in which the acceptors would pin it, are 0.05 eV for As on Se (−), 0.26 eV for Sr on La (−), 4.98 eV for the La vacancy (3−), 3.99 eV for the Sr vacancy (2−), 4.78 eV for La on Se (2−, spin 1/2), 7.38 eV for interstitial As (3−), 8.20 eV for As on Sr (3−), 5.67 eV for the La vacancy (2−, spin 1/2), 9.23 eV for Se on La (3−), 6.15 eV for interstitial Se (2−), 6.65 eV for interstitial As (2−, spin 1/2), 7.97 eV for As on La (2−), 8.15 eV for Se on Sr (2−), 4.30 eV for La on Se (−), 9.24 eV for Se on La (2−, spin 1/2), 5.06 eV for the Sr vacancy (−, spin 1/2), 5.55 eV for interstitial As (−), 6.14 eV for interstitial Se (−, spin 1/2), 7.24 eV for As on Sr (−), 7.64 eV for As on La (−, spin 1/2), 8.49 eV for Se on Sr (−, spin 1/2) and 9.00 eV for Se on La (−). Where a defect costs more at a greater charge, by these energies it never takes that charge with the Fermi level in the gap. As on Se (−) has 3 La at 3.05 Å and 3 Sr at 3.16 Å, where Se had 3 La at 3.14 Å and 3 Sr at 3.17 Å.", "Se on Sr (4+), Se on Sr (3+), Se on La (3+), Se on La (2+), As on Sr (3+), As on Sr (2+), As on La (4+) and As on La (3+) are left out, since each doesn't hold that charge here, and takes electrons from the valence band or from distant atoms. Sr on As (+), the Se vacancy (2−), the Se vacancy (−), the As vacancy (3−), the As vacancy (−), the As vacancy (2−), Se on Sr (4−), Se on Sr (3−), Se on La (5−), Se on La (4−), As on Sr (5−), As on Sr (2−), As on Sr (4−), As on La (4−), As on La (3−), Sr on Se (2−), Sr on Se (−), Sr on As (−), La on Se (3−), La on As (2−) and La on As (−) are left out, since each doesn't hold that charge here, and gives electrons to the conduction band or to distant atoms. Whether a defect holds a charge was tested only in PBEsol or r²SCAN, so a state that is left out might be held with the Fermi level between r²SCAN's band edge and HSE06's. The n-type limit lies beyond r²SCAN's own band edge, so such a state could pin the Fermi level sooner. A hole or an electron in a wide orbital that is made of a band's own states is taken to move with that band's edge from r²SCAN to HSE06. The formation energies above include that change, which is 0.08 eV for interstitial La (2+, spin 1/2), 0.17 eV for Sr on Se (2+), 0.18 eV for the Sr vacancy (−, spin 1/2), 0.18 eV for the La vacancy (2−, spin 1/2), 0.17 eV for interstitial As (3−), 0.08 eV for interstitial As (2−, spin 1/2) and 0.17 eV for As on Sr (3−)."]}, "run_times": {"this_property": ["Our DFT code, r²SCAN single point, 2 runs (4 atoms): 5 s (108 k-points) and 9 s (338 k-points) on 4 vCPUs (AMD EPYC).", "Our DFT code, r²SCAN single point with band energies, 3 runs (4 atoms): from 5 s (108 k-points, bands at 8 k-points) to 11 s (108 k-points, bands at 69 k-points) on 4 vCPUs (AMD EPYC), summing to 24 s.", "Our DFT code, HSE06 single point (4 atoms, 108 k-points): 16 s on 16 vCPUs (AMD EPYC).", "Our DFT code, r²SCAN DFPT Γ-point phonons, permittivity and Born charges with their ground state (4 atoms, 196 k-points, further k-points of its own for the field's response): 23 s on 16 vCPUs (AMD EPYC).", "pydefect, finite-size charge corrections, 225 runs: 1 to 5 s each on 4 vCPUs, summing to 9.5 min.", "Its runs, timed or not, include those on the perfect crystal, and any on an element, but not those behind its hull of competing phases."]}}